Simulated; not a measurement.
{"formula": "Hg2SeO2F2", "space_group": "P2/c", "property": "electric field gradients and quadrupole couplings", "method": {"name": "r²SCAN+rVV10", "program": "dft", "known_error": "These runs use's own PAW data, which differ from the ground state's."}, "notes": ["The gradients are for atoms at rest. Vzz is the tensor's principal value of largest size. A coupling is the size of eQVzz/h, for the isotope's tabulated quadrupole moment Q (Stone, IAEA, INDC(NDS)-0833, 2021).", "Spin–orbit coupling is left out, which can move the gradients at and beside Hg. In our tests it moved some heavy elements' by next to nothing, and Bi's in Bi₂Se₃ by over half.", "We haven't compared a gradient at Hg with measurement, so the known error doesn't cover it.", "The remaining notes are on the crystal's structure and ground state.", "The gap in r²SCAN+rVV10 is typically 20 to 30% too narrow, by our tests."], "values": {"sites": {"Hg": {"Vzz_1e21_V_per_m2": -58.2, "asymmetry": 0.09, "Vzz_axis": "towards a neighbouring O", "isotope": "201Hg", "quadrupole_coupling_size_MHz": 544, "highest_NQR_line_MHz": 272}, "Se": {"Vzz_1e21_V_per_m2": -41.8, "asymmetry": 0.77}, "O": {"Vzz_1e21_V_per_m2": 14.3, "asymmetry": 0.62, "isotope": "17O", "quadrupole_coupling_size_MHz": 8.87, "highest_NQR_line_MHz": 2.5}, "F": {"Vzz_1e21_V_per_m2": 12.1, "asymmetry": 0.23}}}, "structure": {"cell": {"a": 6.556, "b": 4.712, "c": 7.858, "beta": 92.67}, "sites": [["Hg", "4g", 0.3259, 0.0913, 0.0351], ["Se", "2e", 0, 0.4681, 0.25], ["O", "4g", 0.027, 0.2365, 0.0872], ["F", "4g", 0.2918, 0.4695, 0.2988]], "relaxed_in": "r²SCAN+rVV10", "starting_structure": "a calculated one, made by putting other elements into a structure from the Materials Project or the Crystallography Open Database and relaxing it with the learned potential PET-OMat"}, "ground_state": {"method": "r²SCAN+rVV10", "program": "dft", "energy_above_hull_meV_per_atom": 27, "magnetic_order": "none"}, "notes_on_the_results": {"notes": ["Among the atoms of Hg, Vzz lies along 2 different directions."]}, "run_times": {"this_property": ["r²SCAN+rVV10 single point with electric field gradients (14 atoms, 168 k-points): 46 s on 4 vCPUs (Intel Xeon)."]}}